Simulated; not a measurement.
{"series": "Loss of Cp from MoCp(CO)3Z as a radical, in the gas", "what_changes": "the ligand Z, which stays", "about": "These values are gathered from the members' own records, and the series may have further members that aren't given here. A pair of members is compared in the methods that have both. The methods disagree on it if two put it in opposite orders, each by more than any stated margin, and it's otherwise too close to tell if one is within that margin. Signs are counted likewise. A percentage is null where the mean size is within the margin. Agreement between methods doesn't show that they're right.", "quantities": [{"quantity": "the reaction's enthalpy at 298 K, in kJ/mol", "methods_and_checks": ["Single points, in Gaussian bases, on PBE0-D3(BJ) structures, with shared vibrational and spin–orbit terms. CCSD(T) is in a triple-zeta basis, with MP2's correction to quadruple zeta. A member may never have been made. The check that follows covers only the members that are marked as within it. On 30 measured transition metals' bond enthalpies (nearly all to F, Cl or methyl, and none of them to Zr or Hf), ωB97M-V is off by a mean of 18 kJ/mol (4.8%), and passes the marks that were set beforehand."], "members": [{"member": "MoCpH(CO)3 (Z = H)", "note": "The reaction energy by ωB97M(2) lies 38 kJ/mol outside the range of ωB97M-V, PBE0-D3(BJ) and r²SCAN-D4. Either side may be wrong, as where one determinant describes a species badly.", "ωB97M-V": 495.6, "PBE0-D3(BJ)": 484.1, "r²SCAN-D4": 465.5, "ωB97M(2)": 533.1, "CCSD(T)": 516.6}, {"member": "MoCpMe(CO)3 (Z = Me)", "note": "The reaction energy by ωB97M(2) lies 38 kJ/mol outside the range of ωB97M-V, PBE0-D3(BJ) and r²SCAN-D4. Either side may be wrong, as where one determinant describes a species badly.", "ωB97M-V": 418.6, "PBE0-D3(BJ)": 398.1, "r²SCAN-D4": 375.0, "ωB97M(2)": 456.5, "CCSD(T)": 438.8}, {"member": "MoCpEt(CO)3 (Z = Et)", "ωB97M-V": 389.6, "PBE0-D3(BJ)": 366.9, "r²SCAN-D4": 348.9, "ωB97M(2)": 421.2, "CCSD(T)": 406.4}], "agreement": {"margin": 4.0, "all methods": {"on_each_member's_sign": {"agree": 3, "disagree": 0}, "on_each_pair's_order": {"agree": 3, "disagree": 0}}, "PBE0-D3(BJ) against ωB97M-V": {"on_each_member's_sign": {"agree": 3, "disagree": 0}, "on_each_pair's_order": {"agree": 3, "disagree": 0}, "mean_difference": -18.2, "mean_absolute_difference_as_percent_of_the_mean_size": 4.2, "mean_absolute_difference_in_changes_between_members_as_percent_of_their_mean_size": 10.6}, "r²SCAN-D4 against ωB97M-V": {"on_each_member's_sign": {"agree": 3, "disagree": 0}, "on_each_pair's_order": {"agree": 3, "disagree": 0}, "mean_difference": -38.1, "mean_absolute_difference_as_percent_of_the_mean_size": 8.8, "mean_absolute_difference_in_changes_between_members_as_percent_of_their_mean_size": 12.7}, "ωB97M(2) against ωB97M-V": {"on_each_member's_sign": {"agree": 3, "disagree": 0}, "on_each_pair's_order": {"agree": 3, "disagree": 0}, "mean_difference": 35.7, "mean_absolute_difference_as_percent_of_the_mean_size": 8.2, "mean_absolute_difference_in_changes_between_members_as_percent_of_their_mean_size": 5.9}, "CCSD(T) against ωB97M-V": {"on_each_member's_sign": {"agree": 3, "disagree": 0}, "on_each_pair's_order": {"agree": 3, "disagree": 0}, "mean_difference": 19.3, "mean_absolute_difference_as_percent_of_the_mean_size": 4.4, "mean_absolute_difference_in_changes_between_members_as_percent_of_their_mean_size": 4.0}}}]}